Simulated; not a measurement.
{"formula": "WMoTeSe3", "space_group": "P3m1", "property": "electric field gradients and quadrupole couplings", "method": {"name": "r²SCAN+rVV10", "program": "dft", "known_error": "In our tests on 74 crystals, 83 quadrupole couplings of various elements lay typically 10% from the measured ones, and within 25% four times in five, though small ones can be far off."}, "notes": ["The gradients are for atoms at rest. Vzz is the tensor's principal value of largest size. A coupling is the size of eQVzz/h, for the isotope's tabulated quadrupole moment Q (Stone, IAEA, INDC(NDS)-0833, 2021). A site's number counts its element's sites in the structure's order.", "Spin–orbit coupling is left out, which can move the gradients at and beside W and Te. In our tests it moved some heavy elements' by next to nothing, and Bi's in Bi₂Se₃ by over half.", "We haven't compared a gradient at W1 and W2 with measurement, so the known error doesn't cover it.", "The remaining notes are on the crystal's structure and ground state.", "Without spin–orbit coupling, a narrow gap in r²SCAN+rVV10 of a compound of Sb, Te, Hg or Tl can be too wide as well as too narrow."], "structure": {"cell": {"a": 3.356, "c": 26.832}, "sites": [["W", "1a", 0, 0, 0], ["W", "1b", "1/3", "2/3", 0.2432], ["Mo", "1a", 0, 0, 0.4859], ["Mo", "1b", "1/3", "2/3", 0.7425], ["Te", "1a", 0, 0, 0.6729], ["Te", "1a", 0, 0, 0.8121], ["Se", "1a", 0, 0, 0.1819], ["Se", "1a", 0, 0, 0.3045], ["Se", "1b", "1/3", "2/3", 0.0613], ["Se", "1b", "1/3", "2/3", 0.4248], ["Se", "1b", "1/3", "2/3", 0.5471], ["Se", "1b", "1/3", "2/3", 0.9386]], "relaxed_in": "r²SCAN+rVV10", "starting_structure": "a calculated one from the Alexandria database"}, "values": {"sites": {"W1": {"Vzz_1e21_V_per_m2": -19.0, "asymmetry": 0.0}, "W2": {"Vzz_1e21_V_per_m2": -19.1, "asymmetry": 0.0}, "Mo1": {"Vzz_1e21_V_per_m2": -7.86, "asymmetry": 0.0, "Vzz_axis": "along c", "isotope": "95Mo", "quadrupole_coupling_size_MHz": 4.18, "highest_NQR_line_MHz": 1.25}, "Mo2": {"Vzz_1e21_V_per_m2": -3.01, "asymmetry": 0.0, "Vzz_axis": "along c", "isotope": "95Mo", "quadrupole_coupling_size_MHz": 1.6, "highest_NQR_line_MHz": 0.48}, "Te1": {"Vzz_1e21_V_per_m2": -19.2, "asymmetry": 0.0}, "Te2": {"Vzz_1e21_V_per_m2": -19.4, "asymmetry": 0.0}, "Se1": {"Vzz_1e21_V_per_m2": -9.41, "asymmetry": 0.0}, "Se2": {"Vzz_1e21_V_per_m2": -9.35, "asymmetry": 0.0}, "Se3": {"Vzz_1e21_V_per_m2": -9.43, "asymmetry": 0.0}, "Se4": {"Vzz_1e21_V_per_m2": -11.0, "asymmetry": 0.0}, "Se5": {"Vzz_1e21_V_per_m2": -10.6, "asymmetry": 0.0}, "Se6": {"Vzz_1e21_V_per_m2": -9.12, "asymmetry": 0.0}}}, "ground_state": {"method": "r²SCAN+rVV10", "program": "dft", "energy_above_hull_meV_per_atom": 26, "magnetic_order": "none"}, "notes_on_the_results": {"notes": ["By Löwdin's projections, Mo1's d orbitals hold 5.22 electrons, and dxy + dx²−y² − (dxz + dyz)/2 − dz² is −0.01, with z along the axis of Vzz; Mo2's d orbitals hold 5.52 electrons, and dxy + dx²−y² − (dxz + dyz)/2 − dz² is +0.08, with z along the axis of Vzz. These counts move charge from anions to cations, so they compare only between sites with like neighbours, and to about 0.03 electron. A positive imbalance makes Vzz more positive, but uneven p orbitals, which aren't counted, often outweigh it."]}, "run_times": {"this_property": ["r²SCAN+rVV10 single point with electric field gradients (12 atoms, 225 k-points): 50 s on 4 vCPUs (AMD EPYC).", "r²SCAN+rVV10 single point (12 atoms, 225 k-points): 65 s on 4 vCPUs (AMD EPYC).", "Together these used 7.7 vCPU-minutes."]}}